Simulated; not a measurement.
{"step": "AlHI2* → AlHI* + I*", "face": "θ-CuAl₂(001)", "about": "Part of a network of reactions for the thermal atomic layer deposition of CuAl2 on itself. The slab was cut from the crystal at rev-vdW-DF2's lattice (a = 6.044, c = 4.870 Å), and is 7.1 Å thick, with its lowest 55% of atoms held and Al outermost. In rev-vdW-DF2 it had the lowest surface energy of 29 endings of 9 low-index faces that aren't polar, each in its smallest cell, at chemical potentials midway between those of the film's equilibria with its two neighbouring solids. In rev-vdW-DF2's tests of this slab with Cl, CO and an adatom, a finer k-mesh than the energies' moved an energy of adsorption by up to 0.07 eV (5.8%), a wider cell (where the site was the same) by 0.02 eV (1.8%), and more held layers by 0.10 eV (8.0%), where the percentages are of those energies' mean size. The film is taken to be this form of the crystal, though it may grow in another, or be amorphous.", "method": "Plane-wave PAW DFT in our DFT code. rev-vdW-DF2 made the structures and vibrations, from starts that learned potentials proposed, and r²SCAN+rVV10, optB88-vdW and RPBE are single points on those structures. optB88-vdW is close kin to rev-vdW-DF2, so their agreement shows little, and RPBE has no dispersion, so it binds large fragments too weakly. A star marks what is adsorbed. Each fragment is alone in its cell on a clean face, where a film that grows is crowded and rough. Energies are electronic, with no zero-point energy unless they say so. The slab is Al64Cu24, with its lowest 48 atoms held, in a cell of 1.46 nm² by 25 Å, with a dipole correction. Its k-mesh is 3×3 for structures and 3×3 for energies, which are extrapolated from a Gaussian smearing of 0.2 eV. Each energy had a search for lower electronic states. rev-vdW-DF2's also tested for a magnet, and the other methods have spin only where it found one. Wavenumbers are with the slab held still, so by the reduced mass the stretch of a bond to one of its atoms is too low, by up to about half where that atom is much the lighter. Reactants and products are each at their lowest found, and apart, from runs that aren't among those timed here. Free molecules and solids were relaxed in rev-vdW-DF2 too, in cells and meshes of their own, and each method has one cutoff for them and the slab. Atoms count as bonded within 1.22 times the sum of their covalent radii plus 0.1 Å, and hollows of different stacking aren't told apart.", "search": "The learned potential PET-MAD began 18 scans and 40 guesses with the bonds half made, and refined the lowest, which it also tried at 24 other places. Another learned potential climbed from 32 copies of the lowest tops. DFT tried 4 of the lowest paths, and a lower one may exist. Moves between sites and conformers are taken to be faster than the step. One calculator jumped between all these structures, which is the likely cause of any warning on its trajectory's energy.", "known_errors": ["Against 15 barriers of small molecules on Ru, Rh, Ir and NiAl, derived from measurements (three are those of functionals that match molecular beams, one of them RPBE), the mean absolute error was 0.41 eV (46% of the mean size) in rev-vdW-DF2, 0.50 (55%) in r²SCAN+rVV10, 0.35 (39%) in optB88-vdW and 0.16 (18%) in RPBE. On average rev-vdW-DF2 put the 7 from the gas 0.56 eV (77%) too low, the 5 splittings on the surface 0.29 eV (31%) too low and the 3 recombinations 0.28 eV (22%) too high. In rev-vdW-DF2, 29 differences between them of over 0.2 eV (0.87 on average) were 58% off, and 86% had the right sign. So rev-vdW-DF2 missed our pass mark (0.2 eV and 25%, with differences under 50% off and 85% right in sign). RPBE met it. Trends between faces are barely tested. No measured case had a halogen, a precursor or a large ligand, or was on Mo or a silicide.", "In all 26 whole reactions that were checked against tabulated enthalpies (of metal halides, carbonyls and RuO₄), all four methods put the way from the gaseous precursor to the film too far uphill, by a mean 1.6 to 1.9 eV a molecule (47% to 57% of the mean size). Their spread doesn't show this error, and how it's shared among the steps is unknown.", "A random 162 steps were searched again on PET-MAD alone, about three times as hard and from another seed. In rev-vdW-DF2 its top was over 0.1 eV lower (about 14% of a typical barrier) in 24, and that much higher in 11. Only 10 of the lower ones were converged saddles that lead to the products, and those were at most 0.5 eV lower.", "As a test of the program alone, VASP made r²SCAN+rVV10 single points on the same structures for 1099 steps of smaller fragments without spin. Its barriers differed from our DFT code's by a mean 0.004 eV (0.6% of their mean size), and by at most 0.03."], "outcome": "The top is a saddle that was converged on DFT's forces, with a negative curvature along its mode. DFT relaxations from its two sides gave the structures before and after it. Those could stop at 0.05 eV/Å, so either may be a shelf and no true minimum.", "top_above_the_reactants_eV": {"rev-vdW-DF2": 0.16, "r²SCAN+rVV10": 0.29, "optB88-vdW": 0.15, "RPBE": 0.06, "range": "0.23 eV, 139% of their mean size (0.14 eV without RPBE)"}, "top_above_the_free_molecule_eV": {"rev-vdW-DF2": -1.87, "r²SCAN+rVV10": -1.88, "optB88-vdW": -1.92, "RPBE": -1.2, "range": "0.72 eV, 42% of their mean size (0.05 eV without RPBE)", "signs": "agree"}, "reaction_energy_eV": {"rev-vdW-DF2": 0.01, "r²SCAN+rVV10": -0.04, "optB88-vdW": 0.09, "RPBE": 0.08, "range": "0.13 eV, of values near zero (0.13 eV without RPBE)", "signs": "differ"}, "rates": {"about": "By transition-state theory, at kT/h over the highest in free energy of the top and the two sides, with no tunnelling, diffusion or count of equivalent paths. Where two fragments meet, a constant is per site, and is to be multiplied by both coverages. The adsorbate's atoms vibrate harmonically on a rigid slab, with imaginary modes and those under 50 cm⁻¹ raised to that, which understates the entropy of what is loosely bound.", "°C": [200, 300, 400], "forward": {"rev-vdW-DF2_zero_point_change_to_the_top_eV": -0.01, "rev-vdW-DF2_prefactor_over_the_top_at_300_°C_per_s": "2.6e+12", "log10_rate_constant_per_s": {"rev-vdW-DF2": [10.8, 11.1, 11.3], "r²SCAN+rVV10": [9.5, 10.0, 10.4], "optB88-vdW": [11.0, 11.3, 11.4], "RPBE": [11.9, 12.0, 12.1], "range": [2.4, 2.0, 1.7], "range_without_RPBE": [1.5, 1.3, 1.0]}}, "backward": {"rev-vdW-DF2_zero_point_change_to_the_top_eV": 0.01, "rev-vdW-DF2_prefactor_over_the_top_at_300_°C_per_s": "2.4e+12", "log10_rate_constant_per_s": {"rev-vdW-DF2": [10.7, 11.0, 11.2], "r²SCAN+rVV10": [8.9, 9.5, 9.9], "optB88-vdW": [11.7, 11.8, 11.9], "RPBE": [12.5, 12.5, 12.4], "range": [3.6, 3.0, 2.5], "range_without_RPBE": [2.8, 2.3, 2.0]}}, "from_the_gas": {"about": "Of an ideal gas that is trapped at every collision, and then either leaves or takes this step, on 15 sites a nm².", "collisions_per_site_and_s_at_10_Pa": [4800.0, 4400.0, 4000.0], "log10_chance_per_collision": {"rev-vdW-DF2": [0.0, 0.0, 0.0], "r²SCAN+rVV10": [0.0, 0.0, 0.0], "optB88-vdW": [0.0, 0.0, 0.0], "RPBE": [0.0, 0.0, 0.0], "range": [0.0, 0.0, 0.0], "range_without_RPBE": [0.0, 0.0, 0.0]}}}, "in_rev-vdW-DF2": {"apart": {"AlHI2*": "Al to 2 Al; H to 1 Al; I to 1 Al (×2)", "AlHI*": "Al to 4 Al and 1 Cu; H to 1 Al; I to 1 Al", "I*": "I to 2 Al"}, "along_the_path": {"before": {"eV_against_the_top_on_the_structures_mesh": -0.15, "parting_Al1–I3_Å": 2.75, "bonded": "Al to 2 Al; H to 1 Al; I to 1 Al"}, "top": {"eV_against_the_top_on_the_structures_mesh": 0.0, "parting_Al1–I3_Å": 3.39, "bonded": "Al to 3 Al; H to 1 Al; I to 2 Al"}, "after": {"eV_against_the_top_on_the_structures_mesh": -0.01, "parting_Al1–I3_Å": 3.84, "bonded": "Al to 3 Al; H to 1 Al; I to 2 Al"}}, "at_the_top": {"bonds_to_the_slab_Å": {"Al1–Al(s)": [2.57, 2.69, 2.93], "H2–Al(s)": [1.75], "I3–Al(s)": [2.92, 2.95]}, "own_bonds_Å": {"Al1–H2": 1.75, "Al1–I4": 2.53}, "bader_charge_e": -1.32, "bader_charges_e": {"Al1": 0.89, "H2": -0.86, "I3": -0.65, "I4": -0.71}, "work_function_eV": {"clean": 4.06, "with_it": 4.61}, "largest_move_of_a_slab_atom_Å": 0.32, "wavenumbers_cm-1": "28i 16 21 24 54 86 117 203 372 576 1219 1244", "structure_Å": "Al1 0.00 0.00 2.17; H2 -0.25 1.69 1.82; I3 -3.25 0.84 2.69; I4 1.51 -0.08 4.19; Al(s) 1.91 -0.27 -0.03; Al(s) -0.87 -1.45 0.24; Al(s) 0.03 1.70 0.09; Al(s) -3.92 -0.42 0.14; Al(s) -2.97 2.47 0.25"}}, "notes": ["No barrier was sought between the gas and its adsorbed state."], "run_times": ["a search for a fragment's poses with the learned potential PET-MAD (92 atoms): 403 s on 16 vCPUs (AMD EPYC).", "a search for a step's saddles with the learned potential PET-MAD (92 atoms): 838 s on 16 vCPUs (AMD EPYC).", "rev-vdW-DF2 search for a saddle and its ends in our DFT code, with the learned potential PET-MAD choosing the steps, 2 runs (92 atoms): 753 to 1,209 s each on 16 vCPUs (AMD EPYC).", "rev-vdW-DF2 relaxation of a slab in our DFT code (88 atoms): 45 s on 16 vCPUs (AMD EPYC).", "rev-vdW-DF2 single point on a slab in our DFT code, with a search for lower electronic states, 3 runs (88 to 92 atoms): 29 to 243 s each on 16 vCPUs (AMD EPYC).", "r²SCAN+rVV10 single point on a slab in our DFT code, with a search for lower electronic states, 2 runs (88 to 92 atoms): 112 to 130 s each on 16 vCPUs (AMD EPYC).", "optB88-vdW single point on a slab in our DFT code, with a search for lower electronic states, 2 runs (88 to 92 atoms): 32 to 38 s each on 16 vCPUs (AMD EPYC).", "RPBE single point on a slab in our DFT code, with a search for lower electronic states, 2 runs (88 to 92 atoms): 34 to 40 s each on 16 vCPUs (AMD EPYC).", "searches for saddles and their ends with a learned potential, and not DFT (92 atoms): 5 s on one shared H100.", "rev-vdW-DF2 force constants of an adsorbate by finite differences in our DFT code (92 atoms): 564 s on 16 vCPUs (AMD EPYC)."]}